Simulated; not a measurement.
{"formula": "Sc2Hf2Rh3", "space_group": "R-3m", "property": "orbital make-up of the electronic states", "method": {"name": "r²SCAN, with Löwdin's projections of the states", "program": "our DFT code", "known_error": "In our tests on 61 crystals, our DFT code and VASP agreed within 0.05 eV on a centre and 1 point on a share nine times in ten, but another choice of orbitals often changes a share by 10 to 60% of itself, and typically moves a centre by 0.1 eV, or by 0.3 for an early metal's d and 0.7 for a metal's p."}, "notes": ["Our DFT code projects the states on free atoms' orbitals, made orthogonal by Löwdin's method, and our own script averages over energy, so counts and shares are approximate.", "A shell's centre is the mean energy of the middle 80% of its filled states, over all its element's atoms, and its marks are the means around their 10% and 90% points. Its count includes its share of the bonds, so a formally empty shell has one too.", "Energies are from the Fermi level, and states are counted down to −12 eV, or −17 for Sc 3d and Hf 5d. A shell may have gaps between its marks, so its centre is a mean and needn't be a level. Weight in a distant band can pull a mark far out, and the centre too.", "Densities of states are of both spins, and are converged to about 5%, except beside narrow peaks and in dips. Those at the Fermi level are averaged over about 0.1 eV, so beside a steep edge they take in its tail.", "The rest of the states lies in shells that aren't named, such as most elements' outer s, or in no orbital, as between the atoms. Most metals' empty p shells aren't projected on, so their neighbours' counts and shares take in part of that weight.", "The d shell of Sc is wide enough to take in part of the neighbours' states, so its weight in the filled states and at the Fermi level can be too high.", "These states are calculated without spin–orbit coupling, which would split Hf 5d."], "structure": {"cell": {"a": 4.516, "c": 22.528}, "sites": [["Sc", "6c", 0, 0, 0.1282], ["Hf", "6c", 0, 0, 0.3785], ["Rh", "3a", 0, 0, 0], ["Rh", "6c", 0, 0, 0.255]], "relaxed_in": "r²SCAN", "starting_structure": "a calculated one from the Alexandria database"}, "values": {"filled_shells": {"Sc 3d": {"electrons_per_atom": 1.7, "centre_eV": -2.0, "lower_mark_eV": -4.0, "upper_mark_eV": -0.5}, "Hf 5d": {"electrons_per_atom": 2.9, "centre_eV": -2.94, "lower_mark_eV": -4.8, "upper_mark_eV": -0.6}, "Rh 4d": {"electrons_per_atom": 8.3, "centre_eV": -3.22, "lower_mark_eV": -4.5, "upper_mark_eV": -2.0}}, "states_at_the_fermi_level_per_eV_per_atom": 0.38, "mean_states_per_eV_per_atom_in_ranges_from_the_fermi_level": {"−1.5 to 0 eV": 0.51, "−0.3 to 0 eV": 0.41, "0 to 0.3 eV": 0.35, "0 to 1.5 eV": 1.03}, "shares_at_the_fermi_level_percent": {"Hf 5d": 32, "Sc 3d": 26, "Rh 4d": 13, "the rest": 28}, "states_at_the_fermi_level_per_eV_per_atom_of_its_element": {"Sc 3d": 0.35, "Hf 5d": 0.43, "Rh 4d": 0.11}}, "ground_state": {"method": "r²SCAN", "program": "our DFT code", "energy_above_hull_meV_per_atom": 25, "magnetic_order": "none"}, "notes_on_the_results": {"notes": ["Within 1.5 eV of the Fermi level the density of states, per eV and atom and averaged over about 0.1 eV, is highest (1.73) at +1.15 eV. Within 1.5 eV of the Fermi level it is lowest (0.31) at +0.25 eV."]}, "run_times": {"this_property": ["Our DFT code, r²SCAN single point with density of states (7 atoms, 9×9×9 k-mesh, 17×17×17 k-mesh for the density of states): 31 s on 16 vCPUs (AMD EPYC)."]}}